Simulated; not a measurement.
{"formula": "Ca2Sn", "space_group": "Pnma", "property": "relaxed structure and formation energy", "method": {"name": "r²SCAN", "program": "dft", "known_error": "On alloys and other crystals with few anions or none in our tests, it missed measured formation enthalpies by 0.05 eV per atom and volumes by 1.5% on average."}, "notes": ["A learned potential took the relaxation's first steps, and DFT finished it. No distortion of lower symmetry was looked for, except any that an order of spins or orbitals brings, so the crystal may be unstable against one.", "The values with spin–orbit coupling rest on a further run, with no atom moved. All the others leave it out.", "The hull is built from a list of measured and predicted phases of these elements, in the same method. Most of those were relaxed by a learned potential and then loosely by DFT, which in a few left the potential's cell as it was.", "A label such as Ca1 counts that element's sites, in the structure's order.", "The formation energy is relative to fcc Ca and grey Sn.", "Its two gaps alone don't show whether spin–orbit coupling has inverted the bands."], "caution": "Some of these results are doubtful; see the notes after them.", "values": {"formation_energy_eV_per_atom": -0.766, "energy_above_hull_meV_per_atom": 0, "cohesive_energy_eV_per_atom": 3.24, "band_gap_eV": 0.31, "gap_is_direct": true, "least_direct_gap_eV": 0.31, "density_g_per_cm3": 3.45, "volume_Å3_per_atom": 31.91, "magnetic_order": "none", "formation_energy_with_spin_orbit_eV_per_atom": -0.767, "band_gap_with_spin_orbit_eV": 0.3, "least_direct_gap_with_spin_orbit_eV": 0.3, "dimensions_of_bonding": 3, "is_polar": false, "nearest_neighbours_Å": {"Ca–Sn": 3.14}, "neighbours": {"Ca1": "5 Sn (1 at 3.32, 2 at 3.41 and 2 at 3.69 Å) and 8 Ca at 3.73 to 4.16 Å", "Ca2": "4 Sn (2 at 3.14, 1 at 3.15 and 1 at 3.24 Å) and 8 Ca at 3.73 to 3.85 Å", "Sn": "9 Ca at 3.14 to 3.69 Å"}, "lowest_mixture_of_other_formulas": [{"formula": "Ca9Sn5", "space_group": "R-3", "share_of_atoms": 0.667, "formation_energy_eV_per_atom": -0.75, "structure_is_by_analogy": true}, {"formula": "Ca5Sn2", "space_group": "Cccm", "share_of_atoms": 0.333, "formation_energy_eV_per_atom": -0.606, "structure_is_from": "Alexandria"}], "energy_above_that_mixture_meV_per_atom": -64}, "measured": ["The measured melting point is 1613 K (quoted by Wang, thesis, 2014).", "Measured: band gap 0.9 eV (PbCl2 type).", "Measured: band gap 0.9 eV (298 K).", "Measured: band gap 0.9 eV (298 K, from conductivity slope or optical absorption edge, not stated which).", "Measured: density 3.47 g/cm³ (single crystal, 273 K)."], "structure": {"cell": {"a": 7.927, "b": 5.068, "c": 9.532}, "sites": [["Ca", "4c", 0.0217, 0.25, 0.1838], ["Ca", "4c", 0.1574, 0.25, 0.5714], ["Sn", "4c", 0.2507, 0.25, 0.8922]], "relaxed_in": "r²SCAN", "before_relaxation": {"source": "a calculated one from the Materials Project", "space_group": "Pnma", "cell": {"a": 7.944, "b": 5.067, "c": 9.56}, "sites": [["Ca", "4c", 0.0227, 0.25, 0.1829], ["Ca", "4c", 0.1565, 0.25, 0.5704], ["Sn", "4c", 0.2505, 0.25, 0.8907]]}}, "notes_on_the_results": {"notes": ["With a gap as narrow as this crystal's, r²SCAN can put the wrong valley lowest, as it does in Ge.", "Another structure of this formula, one from the Materials Project in space group Fm-3m, lies 12 meV per atom above the crystal.", "The relaxed crystal is itself among the listed phases, one from the Materials Project, and the Materials Project or the COD lists a sample in its space group.", "No moments survive from a start with parallel spins.", "The band gap is direct, at Γ.", "In r²SCAN, a gap as narrow as this crystal's is often half the real one, or less."]}, "run_times": {"relaxation_and_ground_state": ["r²SCAN single point, 5 runs (12 atoms): from 4 s (36 k-points, light settings) to 23 s (45 k-points, spin-polarised) on 4 vCPUs (AMD EPYC), summing to 55 s.", "r²SCAN relaxation (12 atoms, 48 k-points, 6 steps): 23 s on 16 vCPUs (AMD EPYC).", "r²SCAN single point with band energies (12 atoms, 60 k-points, bands at 87 k-points): 19 s on 16 vCPUs (AMD EPYC).", "r²SCAN single point with band energies (12 atoms, 60 k-points, bands at 4 k-points): 8 s on 4 vCPUs (AMD EPYC).", "r²SCAN+SOC single point with band energies, 2 runs (12 atoms, 36 k-points): 40 s (bands at 13 k-points) and 5.7 min (with a search for the band edges) on 16 vCPUs (AMD EPYC).", "Together these used 2.0 vCPU-hours."]}}